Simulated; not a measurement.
{"formula": "Ni3Cu", "space_group": "P-6m2", "property": "magnetic moments under pressure", "method": {"name": "r²SCAN, from cells of slightly less and more volume with the shape and atoms relaxed, at 0 K", "program": "dft", "known_error": "In our tests of r²SCAN on three strongly magnetic metals, the net moment's fall with pressure was within 12% of the measured one in two of them, but three times too small in YFe₂, and in 29 crystals whose d ln m/d ln V was 1 or more, another meta-GGA found no magnetic order in half, and typically differed by a factor of two in the rest."}, "notes": ["The remaining notes are on the crystal's structure and ground state.", "r²SCAN can give a metal moments that are too large, or that the real one lacks, and can choose the wrong order."], "caution": "The crystal's structure or ground state is in some doubt; see the notes after the results.", "values": {"log_moment_slope_with_log_volume": 1.16, "hydrostatic_bulk_modulus_GPa": 193}, "structure": {"cell": {"a": 2.47, "c": 8.147}, "sites": [["Ni", "1a", 0, 0, 0], ["Ni", "2h", "1/3", "2/3", 0.2455], ["Cu", "1f", "2/3", "1/3", 0.5]], "relaxed_in": "r²SCAN", "starting_structure": "a calculated one from the Alexandria database"}, "ground_state": {"method": "r²SCAN", "program": "dft", "energy_above_hull_meV_per_atom": 37, "magnetic_order": "ferromagnetic", "kind_of_order_is_decided_in_this_method": false}, "notes_on_the_results": {"notes": ["With 2% less and more volume (steps of 0.02 in ln V), and the shape and atoms relaxed, in the same magnetic order, the pressure changes by +4.06 and −3.66 GPa, which is a bulk modulus of 193 GPa. Each 1% of volume changes a by 0.32% and c by 0.35%.", "The integral of the spin density's size, which is 0.63 μB per atom, changes by −2.24% when squeezed and by +2.39% when stretched, so d ln m/d ln V is 1.16. The net moment changes by −0.036 and +0.040 μB per formula unit.", "The remaining notes are on the crystal's structure and ground state.", "Another structure of this formula, one from Alexandria in space group R-3m, lies 11 meV per atom below the crystal.", "The magnetic order is undecided, since the lowest states are too close to rank with confidence."]}, "run_times": {"this_property": ["r²SCAN relaxation in a fixed cell, 5 runs (4 atoms, 5,832 k-points, spin-polarised): from 22 s (1 step) to 33 s (3 steps) on 16 vCPUs (AMD EPYC), summing to 2.3 min."]}}